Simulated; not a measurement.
{"formula": "CuGa5Te8", "space_group": "C2", "property": "large polarons", "method": {"name": "r²SCAN+rVV10, by Fröhlich's model and Feynman's solution of it, from the band masses, the Born charges and the vibrations at Γ, with the response to a field in r²SCAN", "program": "dft", "known_error": "In our tests on six simple semiconductors and halides, the electrons' coupling lay within 20% of the value that follows from measurements in five (listed by Devreese, arXiv:cond-mat/0004497) and was half of it in CuCl (whose measured phonon we took from memory), and holes, edges of d or f bands and compounds of Pb, Bi or Po weren't tested."}, "notes": ["Spin–orbit coupling is left out. Where an edge is made of the levels of Te, other than s levels, it can change that carrier's mass severalfold, and the other values change with the mass.", "Masses are in electron masses, at the polar phonons' energy from each band edge, and α is the Fröhlich coupling. The model leaves out short-range forces, which can trap a carrier whatever its α.", "Here k is in the reciprocal vectors of the cell that is given.", "The remaining notes are on the crystal's structure and ground state.", "The ground state's two gaps alone don't show whether spin–orbit coupling has inverted the bands.", "r²SCAN+rVV10 puts Cu's and Ag's filled d levels too high, so such a compound's gap is typically 0.6 to 1.1 eV too narrow, and can close.", "With spin–orbit coupling a gap in r²SCAN+rVV10 is usually too narrow, unless the bands are inverted, so it needn't be nearer the real one than the gap without."], "caution": "Some of these results are doubtful; see the notes after them.", "values": {"electron_frohlich_coupling": null, "electron_polaron_binding_meV": null, "electron_polaron_mass_m_e": null, "hole_frohlich_coupling": 0.301, "hole_polaron_binding_meV": 6.7, "hole_polaron_mass_m_e": 0.4, "mean_longitudinal_polar_phonon_meV": 22}, "structure": {"cell": {"a": 8.399, "b": 11.806, "c": 8.395, "beta": 89.92}, "sites": [["Cu", "2a", 0, 0, 0], ["Ga", "2a", 0, 0.4889, 0], ["Ga", "2b", 0, 0.0103, 0.5], ["Ga", "2b", 0, 0.4992, 0.5], ["Ga", "4c", 0.2368, 0.2496, 0.7531], ["Te", "4c", 0.0123, 0.6337, 0.7523], ["Te", "4c", 0.0224, 0.1303, 0.2427], ["Te", "4c", 0.2417, 0.8684, 0.9858], ["Te", "4c", 0.2468, 0.8667, 0.5192]], "relaxed_in": "r²SCAN+rVV10", "starting_structure": "a guess, made by putting other elements into another crystal's structure, and relaxing or resizing it with learned potentials"}, "ground_state": {"method": "r²SCAN+rVV10", "program": "dft", "energy_above_hull_meV_per_atom": 0, "magnetic_order": "none"}, "notes_on_the_results": {"notes": ["ε∞ is 10.54 and ε₀ is 13.1, and 1/ε∞ − 1/ε₀, as a mean over directions, is 0.0186. The longitudinal polar modes that screen most lie between 12 and 29 meV.", "Electrons, at Γ: the conductivity mass is 0.16, and α uses ⟨√m⟩² = 0.16. Summed over the polar modes, α is 0.19, and with a mean phonon of 22 meV the length √(ħ/2mω) is 33.2 Å. The polaron is bound by 4.1 meV, and its mass is 0.16. None of these numbers for the electrons counts as a value, since in r²SCAN+rVV10 another valley at the zone-boundary point k = (0, 1, 0), or a flat stretch of the band, lies within 0.05 eV of their edge, and the model leaves that out.", "Holes, at Γ: the conductivity mass is 0.37, and α uses ⟨√m⟩² = 0.41. Summed over the polar modes, α is 0.30, and with a mean phonon of 22 meV the length √(ħ/2mω) is 20.4 Å. The polaron is bound by 6.7 meV, and its mass is 0.40. With the band's anisotropy, the coupling adds to the polaron's mass, to first order, as α = 0.41 would in a round band. By direction and band, the masses run from about 0.11 to 4.3 or more, so one mass stands for them only roughly. At 0.37 Å⁻¹ from this edge the band is still within 0.05 eV of it, so these carriers' values are rough.", "Each band within 0.12 eV of an edge is calculated out to 0.4 Å⁻¹ from it, and interpolated smoothly between the calculated directions. The conductivity mass is from the carriers' mean squared speed in those bands, by Boltzmann's weights. Their kT is set to two fifths of the phonons' energy, so that a parabolic band's current would be carried at that energy.", "For the coupling and the range of masses, a band is taken as a parabola in each direction, which understates α and the polaron's mass where it flattens further out. Where it doesn't reach the phonons' energy, the parabola is fitted where it comes nearest to that, and is rough. In the coupling, a split-off band counts by its Boltzmann factor at 300 K, or is left out if it's over 0.04 eV away and flat in some direction. A polaron's mass is the conductivity mass times the factor that Feynman's whole solution gives for the ellipsoid that best fits its band.", "With so narrow a calculated gap, ε∞ and a light band's mass can be far off, and the polarons' values with them.", "Spin–orbit coupling may invert the bands, and these values, which leave it out, could then be far off.", "The remaining notes are on the crystal's structure and ground state.", "An estimate puts this formula's other structure higher. It rests on a stored DFT result in the DFT code's r²SCAN, shifted by a fit to the scale of the DFT code's r²SCAN+rVV10. Only the shift depends on a structure that a learned potential relaxed."]}, "run_times": {"this_property": ["r²SCAN+rVV10 finite-difference Γ-point phonons with their ground state (14 atoms, 5×5×5 k-mesh): 17 min on 16 vCPUs (Intel Xeon).", "r²SCAN DFPT permittivity and Born charges with their ground state (14 atoms, 5×5×5 k-mesh, further k-points of its own for the field's response): 10 min on 16 vCPUs (Intel Xeon).", "r²SCAN+rVV10 single point with band energies, 3 runs (14 atoms, 63 k-points): from 13 s (bands at 5 k-points) to 47 s (bands at 105 k-points) on 16 vCPUs (Intel Xeon), summing to 74 s.", "r²SCAN+rVV10 single point with band energies (14 atoms, 63 k-points, bands at 169 k-points): 4.1 min on 4 vCPUs (Intel Xeon).", "Together these used 7.9 vCPU-hours."]}}